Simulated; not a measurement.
{"formula": "SrZnUO5", "space_group": "C2/c", "property": "Bader charges", "method": {"name": "r²SCAN, with Bader's analysis of the density", "program": "our DFT code", "known_error": "In our tests on over 100 crystals, our DFT code's and VASP's mean charges of an element differed by 0.01 e in the median, and by about 0.3 e at most, in perchlorates, where our DFT code's match a calculation with all the electrons."}, "notes": ["A Bader charge is not an oxidation state: in a salt it's usually smaller, and in an alloy it also counts how the atoms share the space.", "Our own script averages the atoms' charges, and gives any maximum of the density on a bond between two like atoms of a non-metal or metalloid to those atoms.", "The values leave out spin–orbit coupling.", "The remaining notes are on the crystal's structure and ground state.", "Where empty 5f levels set the gap, that in r²SCAN can be far narrower than a hybrid functional's, and we haven't tested it against measurement.", "With spin–orbit coupling a gap in r²SCAN is usually too narrow, so it needn't be nearer the real one than the gap without."], "structure": {"cell": {"a": 7.101, "b": 9.623, "c": 7.966, "beta": 114.67}, "sites": [["Sr", "4e", 0, 0.3319, 0.25], ["Zn", "4e", 0, 0.6888, 0.25], ["U", "4a", 0, 0, 0], ["O", "4e", 0, 0.0767, 0.25], ["O", "8f", 0.1, 0.2001, 0.6006], ["O", "8f", 0.1978, 0.4487, 0.9111]], "relaxed_in": "r²SCAN", "starting_structure": "a calculated one from the Alexandria database"}, "values": {"mean_charges_e": {"Sr": 1.67, "Zn": 1.34, "U": 3.0, "O": -1.2}, "mean_basin_volumes_Å3": {"Sr": 18.2, "Zn": 11.4, "U": 14.2, "O": 16.0}}, "ground_state": {"method": "r²SCAN", "program": "our DFT code", "energy_above_hull_meV_per_atom": 65, "magnetic_order": "none"}, "run_times": {"this_property": ["Our DFT code, r²SCAN single point with Bader charges (16 atoms, 160 k-points): 10 s on 16 vCPUs (AMD EPYC)."]}}